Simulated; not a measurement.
{"reaction": "InBr3 → InBr2 + Br", "what": "Loss of Br from indium tribromide as a radical, in the gas", "about": "Each species is calculated as one uncharged molecule in vacuum, in its lowest form found, whatever its form in a real solid, liquid or vapour. Molecules are chosen to fill series, and some have never been made.", "series": ["Loss of Br from MBr3 as a radical, in the gas", "Loss of X from InX3 as a radical, in the gas", "Loss of Br from InBrZ2 as a radical, in the gas", "Loss of Br from InBrₙH₃₋ₙ as a radical, in the gas", "Loss of Br from InBrₙ as a radical, in the gas"], "method": {"program": "The DFT code, in Gaussian basis sets, with all electrons and scalar relativity (X2C).", "structures": "Shapes, conformers and spins were searched with the learned potential OrbMol-v2. The lowest few of each spin were then relaxed in PBE0-D3(BJ), which also gave the harmonic vibrations. That used x2c-TZVPPall on C and H, and the energies' basis on other atoms.", "energies": "Single points on those structures, each with a search for lower electronic states, in x2c-TZVPPall (quadruple zeta from K on) with added diffuse functions, and with no counterpoise correction. Open shells are unrestricted, and so is a singlet where that lowers it. Each species has the spin that is lowest in ωB97M-V, which is the main method. ωB97M(2) is a double hybrid.", "CCSD(T)": "On restricted Hartree–Fock orbitals, in x2c-TZVPPall, plus MP2's change on going to x2c-QZVPPall with added diffuse functions. Hf to Hg instead have cc-pwCVTZ-PP and cc-pwCVQZ-PP, with core potentials. The valence is correlated, with any shells just under it, and the rest is frozen. It isn't extrapolated to a complete basis.", "thermal_terms": "An ideal gas at 1 bar, of rigid rotors with PBE0-D3(BJ)'s unscaled harmonic vibrations. The entropy of modes under about 100 cm⁻¹ is damped by Grimme's formula. Only one conformer counts, so entropies and free energies of floppy molecules are rough. All the methods share these terms, and the spin–orbit shift.", "charges_and_bond_orders": "Intrinsic charges and spin populations come from the DFT code's own form of intrinsic atomic orbitals, and bond orders are Wiberg–Mayer indices in similar orbitals.", "spin_orbit_coupling": "Its shift is that of self-consistent two-component PBE0, in a triple-zeta basis with spin–orbit core potentials on heavy atoms. A light degenerate radical has its first-order lowering instead, and a free F, Cl or Br atom has its hydride's shift plus that lowering (an atom's from the DFT code's built-in PBE atom)."}, "check_against_measurements": "This reaction counts as unchecked, as the check had too few cases like it. On 36 measured main-group bond enthalpies (nearly all to H, halogens or alkyls, and none of them to Ga or In), ωB97M-V is off by a mean of 10 kJ/mol (3.1%), and passes the marks that were set beforehand.", "check_of_the_search": "Of 139 random reactions that were searched again, with 2.5 times the effort and other random starts, 0 of 263 species and 2 of 32 saddles came out over 4 kJ/mol lower. The largest fall in a barrier was 41 kJ/mol (13%). The reaction enthalpies moved by a mean of 0.1 kJ/mol (0.04%). That leaves out 1 whose repeat hadn't ended.", "products_less_reactants": {"enthalpy_at_298_K_kJ_per_mol": {"ωB97M-V": 300.7, "PBE0-D3(BJ)": 301.2, "r²SCAN-D4": 302.1, "ωB97M(2)": 310.7, "CCSD(T)": 306.2}, "agreement": "The 5 values agree on its sign. They span 10 kJ/mol, or 3% of ωB97M-V's.", "its_parts_kJ_per_mol": {"ωB97M-V electronic energy": 317.8, "spin–orbit shift": -15.4, "PBE0-D3(BJ) zero-point energy": -2.8, "heating to 298 K": 1.0}, "PBE0-D3(BJ)_entropy_at_298_K_J_per_mol_K": 143, "ωB97M-V_Gibbs_energy_at_1_bar_kJ_per_mol": {"298 K": 258, "500 K": 228, "700 K": 197}, "D3(BJ)_dispersion's_part_of_PBE0's_value_kJ_per_mol": 5.7}, "the_broken_bond_in_PBE0-D3(BJ)": {"ligand": "Br", "distances_Å": {"In–Br": 2.436}, "bond_order": 0.98, "relaxed_force_constant_N_per_m": 194, "ligand's_intrinsic_charge_e": -0.27, "ligand's_Bader_charge_e": -0.47, "electronic_energy_to_part_the_unrelaxed_fragments_kJ_per_mol": 321, "their_relaxation_afterwards_kJ_per_mol": {"the rest": -4, "the ligand": 0}}, "ceilings_on_the_rate": {"method": "A rough ceiling, as no path was searched: the equilibrium constant, times the rate at which the two products would rejoin if every collision of hard spheres 5 Å across did so, and at most kT/h. A barrier to rejoining, a change of spin or the need to line up makes the real rate lower, perhaps by powers of ten. It's the forward rate alone, in the high-pressure limit, so a small molecule at a reactor's pressure can be far slower, and a surface far faster. The rates aren't checked against measurements, and an error of 10 kJ/mol changes one 8-fold at 300 °C. The methods share their entropies, whose error can be tenfold too, and isn't in the spread.", "200 °C": {"log10_of_the_rate_per_s": {"ωB97M-V": -15.9, "PBE0-D3(BJ)": -15.9, "r²SCAN-D4": -16.0, "ωB97M(2)": -17.0, "CCSD(T)": -16.5}, "spread_across_methods_in_powers_of_ten": 1.1, "in_ωB97M-V": {"set_by": "the products' parting", "ΔH_kJ_per_mol": 300, "log10_of_the_prefactor_of_exp(−ΔH/RT)_per_s": 17.3}}, "300 °C": {"log10_of_the_rate_per_s": {"ωB97M-V": -10.1, "PBE0-D3(BJ)": -10.1, "r²SCAN-D4": -10.2, "ωB97M(2)": -11.0, "CCSD(T)": -10.6}, "spread_across_methods_in_powers_of_ten": 0.9, "in_ωB97M-V": {"set_by": "the products' parting", "ΔH_kJ_per_mol": 300, "log10_of_the_prefactor_of_exp(−ΔH/RT)_per_s": 17.2}}, "400 °C": {"log10_of_the_rate_per_s": {"ωB97M-V": -6.0, "PBE0-D3(BJ)": -6.0, "r²SCAN-D4": -6.1, "ωB97M(2)": -6.8, "CCSD(T)": -6.4}, "spread_across_methods_in_powers_of_ten": 0.8, "in_ωB97M-V": {"set_by": "the products' parting", "ΔH_kJ_per_mol": 299, "log10_of_the_prefactor_of_exp(−ΔH/RT)_per_s": 17.2}}}, "species": [{"species": "InBr3", "name": "indium tribromide", "formula": "Br3In", "spin": "singlet", "starts_relaxed": {"by the learned potential": 16, "by DFT, until clearly higher": 3}, "in_PBE0-D3(BJ)": {"bonds_to_the_centre": [{"ligand": "Br", "count": 3, "distances_Å": {"In–Br": 2.436}, "bond_order": 0.98, "relaxed_force_constant_N_per_m": 194, "ligand's_intrinsic_charge_e": -0.27}], "angles_degrees": {"Br–In–Br": [120]}, "centre's_charge_e": {"intrinsic": 0.81, "Bader": 1.43}, "dipole_moment_D": 0.01, "highest_filled_level_eV": -8.71, "orbital_gap_eV": 5.73, "zero_point_energy_kJ_per_mol": 5.9, "entropy_at_298_K_J_per_mol_K": 365, "strongest_harmonic_infrared_bands_[cm⁻¹,km/mol]": [[285, 93]], "atoms_Å": "In 0.000 0.000 0.000; Br 0.646 -1.495 -1.812; Br -0.033 2.409 -0.359; Br -0.618 -0.919 2.170"}}, {"species": "InBr2", "name": "indium dibromide", "formula": "Br2In", "spin": "doublet", "⟨S²⟩_in_ωB97M-V": 0.757, "starts_relaxed": {"by the learned potential": 8, "by DFT, until clearly higher": 3}, "in_PBE0-D3(BJ)": {"bonds_to_the_centre": [{"ligand": "Br", "count": 2, "distances_Å": {"In–Br": 2.501}, "bond_order": 1.01, "relaxed_force_constant_N_per_m": 146, "ligand's_intrinsic_charge_e": -0.29}], "angles_degrees": {"Br–In–Br": [121]}, "centre's_charge_e": {"intrinsic": 0.58, "Bader": 0.99}, "centre's_intrinsic_spin_population": 0.61, "dipole_moment_D": 2.24, "highest_filled_level_eV": -6.85, "orbital_gap_eV": 2.46, "zero_point_energy_kJ_per_mol": 3.1, "entropy_at_298_K_J_per_mol_K": 333, "strongest_harmonic_infrared_bands_[cm⁻¹,km/mol]": [[209, 9], [250, 49]], "atoms_Å": "In 0.000 0.000 0.000; Br -2.339 -0.583 0.664; Br 1.312 -1.497 -1.514"}}, {"species": "Br", "name": "bromine atom", "formula": "Br", "smiles": "[Br]", "spin": "doublet", "⟨S²⟩_in_ωB97M-V": 0.752}], "run_times": ["search over shapes, conformers and spins, with the learned potential OrbMol-v2, 2 runs (3 to 4 atoms): 11 to 16 s each on 4 vCPUs (AMD EPYC).", "PBE0-D3(BJ) relaxations and vibrations, in the DFT code, 3 runs (1 to 4 atoms): 7 to 292 s each on 4 vCPUs (AMD EPYC, Intel Xeon).", "single points in four functionals, with PBE0's charges and bond orders, in the DFT code, 3 runs (1 to 4 atoms): 12 to 66 s each on 4 vCPUs (AMD EPYC, Intel Xeon).", "PBE0 single points without and with spin–orbit coupling, in the DFT code, 3 runs (2 to 4 atoms): 3 to 35 s each on 4 vCPUs (AMD EPYC).", "CCSD(T) in a triple-zeta basis, and MP2 in a quadruple-zeta one, in the DFT code (4 atoms): 29 s on 16 vCPUs (AMD EPYC).", "CCSD(T) in a triple-zeta basis, and MP2 in a quadruple-zeta one, in the DFT code (3 atoms): 35 s on 8 vCPUs (AMD EPYC).", "CCSD(T) in a triple-zeta basis, and MP2 in a quadruple-zeta one, in the DFT code (1 atoms): 4 s on 4 vCPUs (AMD EPYC).", "PBE0-D3(BJ) single points of the two unrelaxed fragments, in the DFT code (3 atoms): 9 s on 4 vCPUs (AMD EPYC)."]}